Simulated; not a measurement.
{"formula": "Ca6Pd2Bi", "space_group": "Immm", "property": "a calculation that gave no result", "of": {"calculation": "a search for hops corrected by DFT", "settings": {"ion": "Ca", "by": "interstitial", "directions": 3}}, "method": {"name": "a search for hops corrected by DFT, for the crystal as relaxed in r²SCAN", "program": "UPET 0.3.1, and the DFT code"}, "structure": {"cell": {"a": 9.684, "b": 10.24, "c": 10.776}, "sites": [["Ca", "8l", 0, 0.2914, 0.2351], ["Ca", "8m", 0.1911, 0, 0.1676], ["Ca", "8n", 0.288, 0.3212, 0], ["Pd", "4g", 0, 0.1479, 0], ["Pd", "4i", 0, 0, 0.3731], ["Bi", "2b", 0, 0.5, 0.5], ["Bi", "2d", 0.5, 0, 0.5]], "relaxed_in": "r²SCAN", "starting_structure": "a calculated one from the Alexandria database"}, "ground_state": {"method": "r²SCAN", "program": "dft", "energy_above_hull_meV_per_atom": 59, "magnetic_order": "none"}, "notes_on_the_results": {"notes": ["No barrier is given for interstitial Ca in all three directions, since one candidate hop's saddle wasn't reached or wasn't sought, and the learned potential's rough energy halfway along it, 0.09 eV in this supercell, leaves open that this hop gives a lower path, once 0.20 eV is allowed for that energy's error. The search ran in the learned potential PET-MAD, in a supercell of 72 atoms that repeats every 14.1 Å, with the crystal's lattice held. The interstitial is neutral, since the crystal is a metal. As the potential relaxes it in this supercell, without DFT, the interstitial can rest in several forms. Form A is a pair of Ca atoms 3.09 Å apart that share one Ca1 site. Form B, which is as low, is a pair of Ca atoms 2.85 Å apart that share one Ca2 site. Form C, which is 0.01 eV higher, is at (0.00, 0.24, 0.42), with 2 Pd at 2.89 to 3.03 Å, 3 Ca at 3.08 Å and 1 Bi at 3.18 Å. Form D, which is 0.04 eV higher, is spread out, with 3 Ca atoms off their sites in place of 2, whose sites span 3.61 Å. In r²SCAN, form D is the lowest, and form B is 0.01 eV higher, form A is 0.03 eV higher and form C is 0.16 eV higher. Energies are counted from the interstitial's lowest form, and the potential's values, in the same supercell, are in brackets. Those values, all of the potential's other figures below and the lengths of the hops come from structures that the potential relaxed and DFT didn't. The potential's figures are counted from its own lowest form, which it puts 0.08 eV below the one that is lowest in r²SCAN. The interstitial's hops calculated in r²SCAN are one from form D to form B, of 1.22 Å in the ac plane, with its saddle at 0.00 eV (0.07); one from form A to form A, in which 3 atoms move together, by 1.87, 1.09 and 1.09 Å, at 0.21 eV (0.10); one from form A to form C, in which 2 atoms move together, by 1.82 and 1.09 Å, at 0.22 eV (0.11); one from form D to form A, in which 5 atoms move, but not in step, by 3.16, 2.30, 1.88, 1.22 and 1.09 Å, at 0.35 eV (0.18); one from form D to form C, in which 4 atoms move together, by 3.16, 2.38, 1.88 and 1.22 Å, at 0.35 eV (0.19); one from form B to form A, in which 4 atoms move together, by 3.03, 2.30, 1.25 and 1.09 Å, at 0.35 eV (0.19); one from form D to form C, in which 4 atoms move, but not in step, by 3.16, 2.26, 1.88 and 1.22 Å, at 0.36 eV (0.17); one from form B to form C, in which 3 atoms move together, by 3.11, 2.26 and 1.25 Å, at 0.36 eV (0.19); one from form B to form C, in which 3 atoms move together, by 2.98, 2.04 and 1.25 Å, at 0.44 eV (0.26); one from form D to form A, in which 4 atoms move, but not in step, by 2.99, 2.01, 1.88 and 1.22 Å, at 0.44 eV (0.27); one from form D to form C, in which 4 atoms move, but not in step, by 3.15, 2.04, 1.88 and 1.22 Å, at 0.44 eV (0.26); one from form B to form A, in which 3 atoms move together, by 2.65, 2.01 and 1.25 Å, at 0.45 eV (0.28); one from form A to form C, in which 3 atoms move together, by 3.20, 2.26 and 2.01 Å, at 0.47 eV (0.24); one from form A to form A, in which 4 atoms move together, by 3.21, 2.30, 2.01 and 1.09 Å, at 0.47 eV (0.24); one from form A to form A, in which 4 atoms move, but not in step, by 3.21, 2.30, 2.01 and 1.09 Å, at 0.48 eV (0.25); another from form A to form C, in which 3 atoms move together, by 3.20, 2.26 and 2.01 Å, at 0.48 eV (0.24); one from form B to form A, in which 3 atoms move together, by 3.91, 1.25 and 1.09 Å, at 0.67 eV (0.34); one from form B to form C, in which 2 atoms move together, by 4.02 and 1.25 Å, at 0.67 eV (0.34); one from form D to form C, in which 3 atoms move together, by 3.84, 1.88 and 1.22 Å, at 0.67 eV (0.34). The potential's own energies, on structures that it relaxed and DFT didn't, give 0.24 eV in this supercell. Taken as they stand, DFT's give a path in all three directions at 0.45 eV. That figure is at best an upper limit, and doesn't count as a value. In the supercell the potential has 0.14 eV for the saddle that limits its own easiest path, and on the same structures, with no atom moved, a second potential, PET-OMat, has 0.15 eV."]}, "run_times": {"this_calculation": ["The learned potential PET-MAD, relaxations and nudged elastic bands for an interstitial's hops, then single points of the smaller cell in PET-OMat (73 atoms, at least 33 paths, minima and saddles relaxed again with 289 atoms): 78 min on 16 vCPUs (AMD EPYC).", "The learned potential PET-MAD, finite-difference Hessian to precondition DFT's steps, 23 runs (73 atoms): 44 s to 2.3 min each on 4 vCPUs, summing to 23 min.", "r²SCAN single point, 53 runs (73 atoms, 3×3×3 k-mesh): 79 s to 9.2 min each on 16 vCPUs, summing to 3.1 h.", "Together these used 73 vCPU-hours."]}}